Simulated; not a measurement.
{"formula": "SrSb2", "space_group": "Cmm2", "property": "Mössbauer parameters", "of": {"nucleus": "121Sb"}, "method": {"name": "r²SCAN+rVV10", "program": "dft", "known_error": "In our tests its isomer shifts missed 16 measured ones by 0.5 mm/s on average, and its quadrupole couplings missed 83 measured ones of various elements, three of them Sb's, by 10% in the median."}, "notes": ["The parameters are for atoms at rest. Velocities are for the γ ray of 37.13 keV. The coupling is eQVzz, for the ground level's tabulated quadrupole moment Q of −543 mb (Stone, IAEA, INDC(NDS)-0833, 2021). A site's number counts its element's sites in the structure's order.", "The isomer shift is against InSb, from the density at the nucleus by a straight line that is fitted to the measured shifts of 16 sites. In our tests that line put InSb itself at +0.47 mm/s, and not at zero. How well it ranks similar crystals hasn't been tested.", "Spin–orbit coupling is left out, which can move the gradients at and beside Sb. In our tests it moved some heavy elements' by next to nothing, and Bi's in Bi₂Se₃ by over half."], "caution": "The crystal's structure or ground state is in some doubt; see the notes after the results.", "structure": {"cell": {"a": 4.3, "b": 18.25, "c": 4.843}, "sites": [["Sr", "4e", 0, 0.1429, 0], ["Sb", "2a", 0, 0, 0.4929], ["Sb", "2b", 0, 0.5, 0.0817], ["Sb", "4e", 0, 0.3041, 0.5009]], "relaxed_in": "r²SCAN+rVV10", "starting_structure": "a calculated one from the Alexandria database"}, "values": {"sites": {"Sb1": {"isomer_shift_mm_per_s": -1.42, "quadrupole_coupling_mm_per_s": 15.78, "Vzz_1e21_V_per_m2": -36.0, "asymmetry": 0.37, "Vzz_axis": "along b"}, "Sb2": {"isomer_shift_mm_per_s": -1.02, "quadrupole_coupling_mm_per_s": 21.26, "Vzz_1e21_V_per_m2": -48.5, "asymmetry": 0.1, "Vzz_axis": "along b"}, "Sb3": {"isomer_shift_mm_per_s": -0.97, "quadrupole_coupling_mm_per_s": 19.4, "Vzz_1e21_V_per_m2": -44.3, "asymmetry": 0.02, "Vzz_axis": "along c"}}, "mean_isomer_shift_mm_per_s": -1.09}, "ground_state": {"method": "r²SCAN+rVV10", "program": "dft", "energy_above_hull_meV_per_atom": 18, "magnetic_order": "none"}, "notes_on_the_results": {"notes": ["By Löwdin's projections, Sb1's valence shell holds 1.67 s and 3.37 p electrons, of which the p orbital along the axis of Vzz holds 1.40 electrons, and the two across it 0.98 each on average; Sb2's valence shell holds 1.62 s and 3.43 p electrons, of which the p orbital along the axis of Vzz holds 1.47 electrons, and the two across it 0.98 each on average; Sb3's valence shell holds 1.59 s and 3.43 p electrons, of which the p orbital along the axis of Vzz holds 1.45 electrons, and the two across it 0.99 each on average. These counts move charge from anions to cations, so they compare only between sites with like neighbours, and to about 0.03 electron. In our tests such counts followed large changes of a gradient, but not always those of about 10%. In a few test crystals an s electron was worth about −19 mm/s of shift, and a p electron +1.", "The remaining notes are on the crystal's structure and ground state.", "The crystal lies 18 meV per atom above another structure of this formula, one from the Materials Project in space group P2_1/m."]}, "run_times": {"this_property": ["r²SCAN+rVV10 single point with electric field gradients, 2 runs (6 atoms): 11 s (1,050 k-points) and 16 s (2,240 k-points) on 16 vCPUs (AMD EPYC).", "r²SCAN+rVV10 single point (6 atoms, 450 k-points): 67 s on 4 vCPUs (Intel Xeon).", "Together these used 12 vCPU-minutes."]}}